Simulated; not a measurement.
{"formula": "Na3CrV2Te6", "space_group": "C2/m", "property": "orbital make-up of the electronic states", "method": {"name": "r²SCAN+rVV10, with Löwdin's projections of the states", "program": "our DFT code", "known_error": "In our tests on 61 crystals, our DFT code and VASP agreed within 0.05 eV on a centre and 1 point on a share nine times in ten, but another choice of orbitals often changes a share by 10 to 60% of itself, and typically moves a centre by 0.1 eV, or by 0.3 for an early metal's d and 0.7 for a metal's p."}, "notes": ["Our DFT code projects the states on free atoms' orbitals, made orthogonal by Löwdin's method, and our own script averages over energy, so counts and shares are approximate.", "A shell's centre is the mean energy of the middle 80% of its filled states, over all its element's atoms, and its marks are the means around their 10% and 90% points. Its count includes its share of the bonds, so a formally empty shell has one too.", "Energies are from the Fermi level, and states are counted down to −17 eV. A shell may have gaps between its marks, so its centre is a mean and needn't be a level. Weight in a distant band can pull a mark far out, and the centre too.", "Densities of states are of both spins, and are converged to about 5%, except beside narrow peaks and in dips. Those at the Fermi level are averaged over about 0.1 eV, so beside a steep edge they take in its tail.", "The rest of the states lies in shells that aren't named, such as most elements' outer s, or in no orbital, as between the atoms. Most metals' empty p shells aren't projected on, so their neighbours' counts and shares take in part of that weight.", "These states are calculated without spin–orbit coupling, which would split Te 5p.", "The remaining notes are on the crystal's structure and ground state.", "r²SCAN+rVV10 can give a metal moments that are too large, or that the real one lacks, and can choose the wrong order."], "caution": "The crystal's structure or ground state is in some doubt; see the notes after the results.", "values": {"filled_shells": {"Cr 3d": {"electrons_per_atom": 4.8, "centre_eV": -2.13, "lower_mark_eV": -4.0, "upper_mark_eV": -1.1}, "V 3d": {"electrons_per_atom": 3.8, "centre_eV": -1.3, "lower_mark_eV": -3.5, "upper_mark_eV": -0.3}, "Te 5s": {"electrons_per_atom": 1.8, "centre_eV": -10.97, "lower_mark_eV": -11.7, "upper_mark_eV": -9.5}, "Te 5p": {"electrons_per_atom": 4.7, "centre_eV": -2.57, "lower_mark_eV": -4.2, "upper_mark_eV": -1.0}}, "states_at_the_fermi_level_per_eV_per_atom": 0.31, "mean_states_per_eV_per_atom_in_ranges_from_the_fermi_level": {"−1.5 to 0 eV": 0.64, "−0.3 to 0 eV": 0.31, "0 to 0.3 eV": 0.26, "0 to 1.5 eV": 0.22}, "shares_at_the_fermi_level_percent": {"V 3d": 54, "Te 5p": 41, "Cr 3d": 1, "the rest": 3}, "states_at_the_fermi_level_per_eV_per_atom_of_its_element": {"Cr 3d": 0.034, "V 3d": 1.01, "Te 5s": 0.003, "Te 5p": 0.26}}, "structure": {"cell": {"a": 7, "b": 11.959, "c": 7.752, "beta": 107.34}, "sites": [["Na", "2a", 0, 0, 0], ["Na", "4g", 0, 0.3251, 0], ["Cr", "2d", 0, 0.5, 0.5], ["V", "4h", 0, 0.1524, 0.5], ["Te", "4i", 0.2484, 0, 0.7178], ["Te", "8j", 0.2284, 0.3325, 0.7021]], "relaxed_in": "r²SCAN+rVV10", "starting_structure": "a calculated one from the Alexandria database"}, "ground_state": {"method": "r²SCAN+rVV10", "program": "our DFT code", "energy_above_hull_meV_per_atom": 8, "magnetic_order": "ferromagnetic", "kind_of_order_is_decided_in_this_method": false}, "notes_on_the_results": {"notes": ["Within 1.5 eV of the Fermi level the density of states, per eV and atom and averaged over about 0.1 eV, is highest (1.07) at the lower end of that range. Unaveraged, it is under 0.002, as in a gap or a very light band, from about +0.68 to +0.93 eV.", "The remaining notes are on the crystal's structure and ground state.", "The magnetic order is undecided, since the lowest states are too close to rank with confidence."]}, "run_times": {"this_property": ["Our DFT code, r²SCAN+rVV10 single point with density of states (12 atoms, 180 k-points, 1,089-point k-mesh for the density of states, spin-polarised): 4.3 min on 16 vCPUs (Intel Xeon)."]}}